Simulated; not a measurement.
{"formula": "Sr2AlGe3", "space_group": "Fmmm", "property": "electric field gradients and quadrupole couplings", "method": {"name": "r²SCAN", "program": "dft", "known_error": "In our tests on 74 crystals, 83 quadrupole couplings of various elements lay typically 10% from the measured ones, and within 25% four times in five, though small ones can be far off."}, "notes": ["The gradients are for atoms at rest. Vzz is the tensor's principal value of largest size. A coupling is the size of eQVzz/h, for the isotope's tabulated quadrupole moment Q (Stone, IAEA, INDC(NDS)-0833, 2021). A site's number counts its element's sites in the structure's order."], "caution": "Some of these results are doubtful; see the notes after them.", "values": {"sites": {"Sr1": {"Vzz_1e21_V_per_m2": -1.19, "asymmetry": 0.11, "isotope": "87Sr", "quadrupole_coupling_size_MHz": 8.78, "highest_NQR_line_MHz": 1.46}, "Sr2": {"Vzz_1e21_V_per_m2": -2.11, "asymmetry": 0.51, "isotope": "87Sr", "quadrupole_coupling_size_MHz": 15.6, "highest_NQR_line_MHz": 2.54}, "Al": {"Vzz_1e21_V_per_m2": -0.83, "asymmetry": 0.6, "Vzz_axis": "along c (towards a neighbouring Ge)", "isotope": "27Al", "quadrupole_coupling_size_MHz": 2.93, "highest_NQR_line_MHz": 0.828}, "Ge1": {"Vzz_1e21_V_per_m2": 11.5, "asymmetry": 0.5, "isotope": "73Ge", "quadrupole_coupling_size_MHz": 54.3, "highest_NQR_line_MHz": 8.86}, "Ge2": {"Vzz_1e21_V_per_m2": -8.06, "asymmetry": 0.72, "isotope": "73Ge", "quadrupole_coupling_size_MHz": 38.2, "highest_NQR_line_MHz": 6.09}}}, "structure": {"cell": {"a": 8.973, "b": 9.303, "c": 14.681}, "sites": [["Sr", "8f", 0.25, 0.25, 0.25], ["Sr", "8h", 0, 0.2382, 0], ["Al", "8i", 0, 0, 0.335], ["Ge", "8i", 0, 0, 0.1656], ["Ge", "16n", 0.2406, 0, 0.4145]], "relaxed_in": "r²SCAN", "starting_structure": "a calculated one from the Alexandria database"}, "ground_state": {"method": "r²SCAN", "program": "dft", "energy_above_hull_meV_per_atom": 92, "magnetic_order": "none"}, "notes_on_the_results": {"notes": ["At Al, a coarser mesh of k-points changes the gradient by 7%.", "By Löwdin's projections, Al's p orbital along the axis of Vzz holds 0.69 electrons, and the two across it 0.73 each on average. These counts move charge from anions to cations, so they compare only between sites with like neighbours, and to about 0.03 electron. In our tests an imbalance of under 0.2 electron followed the gradient poorly.", "At Sr1, Sr2, Ge1 and Ge2, a coarser mesh of k-points may change the gradient by up to a quarter, or by 0.04 × 10²¹ V/m² where it is small.", "The remaining notes are on the crystal's structure and ground state.", "Another structure of this formula, one from Alexandria in space group Pnma, lies 85 meV per atom below the crystal."]}, "run_times": {"this_property": ["r²SCAN single point with electric field gradients, 2 runs (12 atoms): 15 s (600 k-points) and 16 s (288 k-points) on 16 vCPUs (Intel Xeon).", "r²SCAN single point (12 atoms, 288 k-points): 10 s on 16 vCPUs (AMD EPYC).", "Together these used 11 vCPU-minutes."]}}